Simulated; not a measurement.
{"formula": "Na2SrCl4", "space_group": "Cmcm", "property": "refractive index and optical absorption", "method": {"name": "r²SCAN+rVV10 by independent particles, moved to HSE06's gap, without excitons, local fields, phonons or spin–orbit coupling", "program": "dft", "known_error": "In our tests on 54 crystals with direct gaps over 1.2 eV, it missed the refractive index measured below the gap by 3% on average, while Abbe numbers were about a quarter too high, and absorption near the edge was often only half the measured."}, "notes": ["The onsets rest on HSE06's gap, which is too narrow in such halides, and leave out excitons, which lower a real edge and so take back part of that error. In our tests on five, that gap lay from 1.5 eV under the measured edge of absorption to 0.3 above it.", "The remaining notes are on the crystal's structure and ground state.", "The gap of a halide in r²SCAN+rVV10 is typically 25 to 35% too narrow, by our tests."], "caution": "The crystal's structure or ground state is in some doubt; see the notes after the results.", "structure": {"cell": {"a": 3.988, "b": 12.873, "c": 13.218}, "sites": [["Na", "8f", 0, 0.3701, 0.0631], ["Sr", "4c", 0, 0.1159, 0.25], ["Cl", "4a", 0, 0, 0], ["Cl", "4c", 0, 0.4551, 0.25], ["Cl", "8f", 0, 0.2771, 0.6207]], "relaxed_in": "r²SCAN+rVV10", "starting_structure": "a calculated one from the Alexandria database"}, "values": {"refractive_index_at_long_wavelengths": 1.65, "electronic_permittivity": 2.73, "refractive_index_at_589_nm": 1.67, "refractive_index_at_589_nm_by_polarisation": {"along a": 1.69, "along b": 1.67, "along c": 1.66}, "birefringence_at_long_wavelengths": 0.021, "birefringence_at_589_nm": 0.022, "abbe_number": 48, "onset_of_direct_absorption_at_1_per_μm_eV": 6.52, "onset_above_band_gap_eV": 0.04, "onset_of_direct_absorption_at_10_per_μm_eV": 7.36, "direct_absorption_at_589_nm_per_μm": 0, "efficiency_of_an_ideal_solar_cell_0.5_μm_thick_by_direct_absorption_percent": 0.0}, "ground_state": {"method": "r²SCAN+rVV10", "program": "dft", "energy_above_hull_meV_per_atom": 29, "magnetic_order": "none"}, "notes_on_the_results": {"notes": ["Every transition is moved up by 0.70 eV, which makes the least direct gap 6.48 eV, as in HSE06. That is also its band gap.", "The transition across r²SCAN+rVV10's least direct gap, at Γ, is allowed: its Kane energy 2|p|²/m is 1.99 eV, as a mean over polarisations (0.00 along a, 0.00 along b and 6.0 along c).", "Some polarisation reaches 1 per μm at 6.48 eV, and at 6.66 eV all of them do, a spread of 0.18 eV. By axis, it is first reached at 6.66 eV along a, 6.66 eV along b and 6.48 eV along c.", "Up to 13 eV, the mean ε₂, smoothed by 0.1 eV, has peaks of 4.2 at 9.5 eV and 3.6 at 12.2 eV.", "The remaining notes are on the crystal's structure and ground state.", "Learned potentials relaxed some other structures of this formula and put them higher, and DFT didn't calculate them, so one may still be lower."]}, "run_times": {"this_property": ["HSE06 single point with band energies (14 atoms, 20 k-points, bands at 4 k-points): 22 s on 16 vCPUs (Intel Xeon).", "r²SCAN+rVV10 single point with independent-particle optics (14 atoms, 80 k-points, 40-point k-mesh for the optics, 134 bands, k·p interpolation between the k-points): 88 s on 4 vCPUs (Intel Xeon).", "r²SCAN+rVV10 single point with independent-particle optics (14 atoms, 80 k-points, 1 k-point for the optics, 50 empty bands): 39 s on 4 vCPUs (Intel Xeon).", "Together these used 14 vCPU-minutes."]}}